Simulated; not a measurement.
{"formula": "Zn9Ga2Al", "space_group": "P4/mmm", "property": "optical response and colour of a metal", "method": {"name": "r²SCAN", "program": "dft", "known_error": "In our tests on 21 metals, its reflectance near 633 nm missed the measured one by 4 percentage points in the median, but by 19 to 28 in copper, TiN and AuAl₂, and in an earlier test by 38 in VN."}, "notes": ["The spectrum is that of independent particles, without local fields or spin–orbit coupling. The free electrons' damping isn't calculated, but taken as 0.1 eV. The transitions between bands are smeared by 0.1 eV, and their lifetimes, which would smooth peaks and dips, are left out.", "A reflectance is a flat surface's at normal incidence, and the colour is that of its mirror reflection in daylight. They and ε are means over polarisations. The film is free-standing and has that mean ε, and the sunlight is AM1.5G. The sphere is far smaller than the wavelength, and a value for a range is a mean over photon energy. The dip is the lowest clear local minimum from 390 to 750 nm, and its place is only rough.", "The lowest plasmon is taken as the first energy at which ε₁ rises through zero with an ε₂ under 2, or under 5 if that zero is sharp. The strongest peak of energy loss can lie far higher. Over 8 eV ε₁ often grazes zero, so the plasmon can be many eV wide, and another zero could have counted. Its energy hasn't been tested against measurement."], "values": {"unscreened_plasma_energy_of_free_electrons_eV": 10.87, "least_unscreened_plasma_energy_over_polarisations_eV": 10.44, "polarisation_of_plasmon_and_onset": "none, as they are those of the mean ε", "lowest_plasmon_eV": 13.05, "interband_onset_eV": null, "reflectance_percent": {"450 nm": 83, "550 nm": 77, "633 nm": 88, "650 nm": 90}, "permittivity_at_633_nm": {"ε1": -27, "ε2": 11}, "dip_in_reflectance": {"wavelength_nm": 520, "reflectance_percent": 76}, "interband_ε2": {"0.5 eV": 101, "0.75 eV": 53, "1 eV": 20, "1.25 eV": 10, "1.5 eV": 6.5, "2 eV": 10, "3 eV": 10, "5 eV": 1.5}, "plasmonic_quality_−ε1/ε2_at_633_nm": 2.6, "colour_CIELAB": {"L*": 91, "a*": 6, "b*": -2, "C*": 7}, "sunlight_absorbed_by_an_opaque_piece_percent": 10, "daylight_through_a_10_nm_film_percent": 17, "width_of_hyperbolic_range_eV": 0.0, "absorption_of_a_small_sphere_in_water_um2_per_um3": {"400 to 700 nm": 5.9, "700 to 1350 nm": 0.38}, "mean_interband_ε2_from_800_to_2500_nm": 33}, "structure": {"cell": {"a": 3.911, "c": 11.758}, "sites": [["Zn", "1a", 0, 0, 0], ["Zn", "2e", 0, 0.5, 0.5], ["Zn", "2g", 0, 0, 0.3327], ["Zn", "4i", 0, 0.5, 0.1649], ["Ga", "2h", 0.5, 0.5, 0.3327], ["Al", "1c", 0.5, 0.5, 0]], "relaxed_in": "r²SCAN", "starting_structure": "a calculated one from the Alexandria database"}, "ground_state": {"method": "r²SCAN", "program": "dft", "energy_above_hull_meV_per_atom": 56, "magnetic_order": "none"}, "notes_on_the_results": {"notes": ["The free electrons' plasma energy is 10.87 eV (11.1 across c and 10.4 along c). With the transitions between bands, the lowest plasmon lies at 13.05 eV, where the mean ε₁ rises through zero and ε₂, with the free electrons' part, is 0.59.", "Up to 8 eV, the mean ε₂ of the transitions between bands has a local peak of 20 at 2.5 eV. It is already over 1 at 0.3 eV, the lowest energy that is looked at, so no onset is given. A clear window, in which it stays under 1 just above the plasmon, is looked for only where the plasmon lies under 5 eV.", "At 633 nm, depending on the polarisation, it reflects 89% across c and 85% along c, a contrast of 4 points.", "Between 0.5 and 5 eV, a small sphere of it in water absorbs with its most prominent peak at 2.36 eV, where its cross-section for each volume is 7.3 μm² per μm³ and ε is −20 + 20i for the polarisation that absorbs most. By 5 eV that cross-section has risen further, to 43. The sphere's plasmon needs ε₁ near −3.5 and a small ε₂."]}, "run_times": {"this_property": ["r²SCAN single point with independent-particle optics (12 atoms, 324 k-points, 162-point k-mesh for the optics, 128 bands, k·p interpolation between the k-points): 89 s on 4 vCPUs (AMD EPYC)."]}}